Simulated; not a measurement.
{"step": "SiH2I2* → SiH2I* + I*", "covered_by": "Me-amd*, 3 in the cell, or 1.9 a nm²", "abbreviations": {"Me-amd": "N,N'-dimethylacetamidinate, C4H9N2"}, "face": "NiSi(111)", "about": "Part of a network of reactions for the thermal atomic layer deposition of NiSi on itself. The slab was cut from the crystal at rev-vdW-DF2's lattice (a = 5.156, b = 3.364, c = 5.600 Å), and is 8.2 Å thick, with its lowest 57% of atoms held and Ni and Si outermost. In rev-vdW-DF2 it had the lowest surface energy, by only 1 to 3%, of 39 endings of 9 low-index faces that aren't polar, each in its smallest cell, at chemical potentials midway between those of the film's equilibria with its two neighbouring solids. In rev-vdW-DF2's tests of this slab with Cl, CO and an adatom, a finer k-mesh than the energies' moved an energy of adsorption by up to 0.01 eV (0.8%), a wider cell (where the site was the same) by 0.009 eV (0.7%), and more held layers by 0.03 eV (2.3%), where the percentages are of those energies' mean size.", "method": "Plane-wave PAW DFT in our DFT code. rev-vdW-DF2 made the structures and vibrations, from starts that learned potentials proposed, and r²SCAN+rVV10, optB88-vdW and RPBE are single points on those structures. optB88-vdW is close kin to rev-vdW-DF2, so their agreement shows little. RPBE has no dispersion, so it binds large fragments too weakly, to the slab and to each other. A star marks what is adsorbed. Energies are electronic, with no zero-point energy unless they say so. PET-MAD ran with D3 dispersion. The slab is Ni56Si64, with its lowest 68 atoms held, in a cell of 1.54 nm² by 27.5 Å, with a dipole correction. Its k-mesh is 2×2 shifted for structures and 3×3 shifted for energies, which are extrapolated from a Gaussian smearing of 0.2 eV. Each energy had a search for lower electronic states. rev-vdW-DF2's also tested for a magnet, and the other methods have spin only where it found one. In a bond or a structure the slab's atoms are marked (s) and the layer's (l), and z is from the slab's highest atom under the layer alone. Atoms count as bonded within 1.22 times the sum of their covalent radii plus 0.1 Å, and hollows of different stacking aren't told apart. Wavenumbers are with the slab held still, so by the reduced mass the stretch of a bond to one of its atoms is too low, by up to about half where that atom is much the lighter. The layer is held still too, so the stretch of a heavy atom's bond to one of its light atoms can be several times too low. The layer's copies are spectators, and whatever the equation names is added to them. Every structure has that same count, which stay whole on the slab but are arranged anew, and its energy is taken against the layer alone, as its own search arranged it, which needn't be the lowest way. What is added can squeeze the spectators into the rest of a small cell, which can cost more than on a wide face at this coverage. Only a metal atom that is added, bare or in a complex, may bond to spectators, and not if one of its ligands is their like. Any other bond to one counts as another species, and so as another step. Whether such a layer would form, or last at a process's temperature, isn't tested here. Each reactant and product is at its lowest found, in a cell of its own with the whole layer. But SiH2I2* was sought by landing the free molecule, so a lower form may lie behind a barrier. A path may pass through such a form, and the values still count from the given one.", "the_layer_alone_in_rev-vdW-DF2": {"copies_by_their_bonds": {"C to 1 Si; N to 1 Si (×2)": 2, "N to 1 Si (×2)": 1}}, "search": "The learned potential PET-MAD began 18 scans and 40 guesses with the bonds half made, tried tops in 64 further arrangements of the spectators, and refined the lowest. DFT tried 2 of its lowest paths, and a lower one may exist. Moves between sites, of the spectators too, are taken to be faster than the step.", "known_errors": ["Against 15 barriers of small molecules on Ru, Rh, Ir and NiAl, derived from measurements (three are those of functionals that match molecular beams, one of them RPBE), the mean absolute error was 0.41 eV (46% of the mean size) in rev-vdW-DF2, 0.50 (55%) in r²SCAN+rVV10, 0.35 (39%) in optB88-vdW and 0.16 (18%) in RPBE. On average rev-vdW-DF2 put the 7 from the gas 0.56 eV (77%) too low, the 5 splittings on the surface 0.29 eV (31%) too low and the 3 recombinations 0.28 eV (22%) too high. In rev-vdW-DF2, 29 differences between them of over 0.2 eV (0.87 on average) were 58% off, and 86% had the right sign. So rev-vdW-DF2 missed our pass mark (0.2 eV and 25%, with differences under 50% off and 85% right in sign). RPBE met it. Trends between faces are barely tested. No measured case had a halogen, a precursor or a large ligand, or was on Mo or a silicide.", "That check is of clean faces. Among spectators only two values were checked, water's binding among O on Ru and CO's barrier to burning among O on Rh (with 0.44 of a layer, against the measured 0.5), and the mean absolute error was 0.18 eV (20% of the mean size) in rev-vdW-DF2, 0.33 (37%) in r²SCAN+rVV10, 0.18 (21%) in optB88-vdW and 0.27 (30%) in RPBE. These are too few for a pass.", "A lower arrangement may exist. A fragment that is no step's reactant has seldom had such a start.", "Of 161 random states and tops on covered faces, a search twice as long from another seed found one lower by over 0.1 eV for 29 (18%), by 1.12 eV at most, and only a higher one for 25. It found one for 1 of the 2 that had none.", "In 14 random cases with no spin in the narrower cells, VASP's r²SCAN+rVV10 gave the saddles' heights over their two ends within 0.008 eV of this program's on average (1.0% of their mean size), and 0.04 eV at worst."], "outcome": "The top is a saddle that was converged on DFT's forces, with a negative curvature along its mode. DFT relaxations from its two sides gave the structures before and after it. Those could stop at 0.05 eV/Å, so either may be a shelf and no true minimum.", "top_above_the_free_molecule_eV": {"covered": {"rev-vdW-DF2": -0.86, "r²SCAN+rVV10": -0.72, "optB88-vdW": -1.06, "RPBE": 0.43, "range": "1.49 eV, 194% of their mean size (0.34 eV without RPBE)", "signs": "differ, but only by RPBE's"}}, "top_above_the_products_eV": {"covered": {"rev-vdW-DF2": 1.34, "r²SCAN+rVV10": 1.68, "optB88-vdW": 1.29, "RPBE": 1.22, "range": "0.46 eV, 33% of their mean size (0.39 eV without RPBE)"}}, "entrance": "PET-MAD pressed the molecule through the layer onto the slab and lifted it off in several ways, and DFT relaxed only the highest point of the lowest one or two, with the height of its centre held and springs that keep its bonds from stretching far, which can raise it. A point whose layer then moved by over 0.8 Å is passed over, so the easiest way in may be lower. It lay 4.9 Å from the slab, and at -0.06 eV against the free molecule in rev-vdW-DF2. So no clear barrier over the gas was seen, but the potential may hide one further in. The layer moved by up to 0.5 Å in that relaxation, so a point further in may lie higher.", "rates": {"about": "By transition-state theory, at kT/h over the highest in free energy of the top and the two sides, with no tunnelling, diffusion or count of equivalent paths. Where two fragments meet, a constant is per site, and is to be multiplied by both coverages. The adsorbate's atoms vibrate harmonically on a rigid slab, with imaginary modes and those under 50 cm⁻¹ raised to that, which understates the entropy of what is loosely bound. They leave out the layer's own vibrations and the entropy of its arrangements. The reactants apart have no energy here, so no rise to them is counted.", "°C": [200, 300, 400], "backward": {"rev-vdW-DF2_zero_point_change_to_the_top_eV": 0.0, "rev-vdW-DF2_prefactor_over_the_top_at_300_°C_per_s": "1.8e+12", "log10_rate_constant_per_s": {"rev-vdW-DF2": [-2.0, 0.5, 2.2], "r²SCAN+rVV10": [-5.6, -2.5, -0.3], "optB88-vdW": [-1.5, 0.9, 2.6], "RPBE": [-0.7, 1.6, 3.2], "range": [4.9, 4.1, 3.5], "range_without_RPBE": [4.1, 3.4, 2.9]}}}, "in_rev-vdW-DF2": {"apart": {"I*": "I to 1 Si", "SiH2I*": "Si to 1 Si"}, "along_the_path": {"before": {"eV_against_the_top_on_the_structures_mesh": -0.01, "parting_I1–Si2_Å": 2.62, "bonded": "Si to 1 Si; I to 1 Si"}, "top": {"eV_against_the_top_on_the_structures_mesh": 0.0, "parting_I1–Si2_Å": 2.73, "bonded": "Si to 1 Si; I to 1 Si"}, "after": {"eV_against_the_top_on_the_structures_mesh": -0.11, "parting_I1–Si2_Å": 3.49, "bonded": "I to 1 Si; Si to 1 Si"}}, "at_the_top": {"bonds_to_the_slab_Å": {"Si2–Si(s)": [2.4], "I5–Si(s)": [3.1]}, "own_bonds_Å": {"I1–Si2": 2.73, "Si2–H3": 1.49, "Si2–H4": 1.49, "Si2–I5": 2.93}, "bader_charge_e": -0.77, "bader_charges_e": {"I1": -0.53, "Si2": 1.54, "H3": -0.65, "H4": -0.64, "I5": -0.49}, "work_function_eV": {"the_layer_alone": 3.22, "with_it": 3.35}, "wavenumbers_cm-1": "23 34 38 52 56 85 144 158 265 413 691 737 809 2127 2165", "to_the_nearest_spectators_Å": ["I5–H(l) 3.03", "I5–H(l) 3.06", "I5–H(l) 3.16"], "structure_Å": "I1 0.00 0.00 2.65; Si2 -0.05 2.71 2.34; H3 -0.92 2.91 3.54; H4 1.40 2.76 2.65; I5 0.33 5.61 2.51; Si(s) -0.76 2.80 0.05; Si(s) 1.68 5.04 -0.22; H(l) -2.62 5.73 3.19; H(l) 3.28 6.32 2.86; H(l) 2.09 8.22 2.20"}}, "notes": ["In rev-vdW-DF2 the minimum just before the top lies 0.24 eV below the lowest state that the reactant's own search found, so no energy or rate is taken from that state.", "On the clean face's lowest proposed path DFT found no saddle, as it only falls towards the products, so there is no top to compare.", "Some of the clean face's values are from a cell of another width."], "doubts": ["Some of these results are doubtful; see the notes after them."], "notes_on_the_results": {"doubts": ["On a rigid slab the saddle has no imaginary mode, so its lowest one is left out of the rates.", "In rev-vdW-DF2 the minimum just after the top is shallow, and lies about 1.23 eV above the products' own states. The way on from there wasn't followed, so the barrier may be too low."]}, "run_times": ["a search for a fragment's layers with the learned potential PET-MAD (240 atoms): 5,788 s on 16 vCPUs (AMD EPYC).", "anneals by molecular dynamics, and relaxations with a learned potential, and not DFT (165 atoms): 123 s on one shared H100.", "relaxations with a learned potential, and not DFT (165 atoms): 2 s on one shared H100.", "rev-vdW-DF2 relaxation of a slab in our DFT code, 5 runs (165 atoms): 231 to 1,175 s each on 16 vCPUs (AMD EPYC, Intel Xeon).", "rev-vdW-DF2 single point on a slab in our DFT code, with a search for lower electronic states, 3 runs (165 to 170 atoms): 83 to 1,222 s each on 16 vCPUs (AMD EPYC, Intel Xeon).", "a search for a fragment's poses with the learned potential PET-MAD (125 atoms): 638 s on 16 vCPUs (Intel Xeon).", "a search for a step's saddles with the learned potential PET-MAD, 2 runs (125 to 170 atoms): 2,017 to 3,739 s each on 16 vCPUs (AMD EPYC, Intel Xeon).", "a search for a fragment's poses among spectators with the learned potential PET-MAD (170 atoms): 4,821 s on 16 vCPUs (Intel Xeon).", "rev-vdW-DF2 search for a saddle and its ends in our DFT code, with the learned potential PET-MAD choosing the steps, 4 runs (170 atoms): 423 to 3,667 s each on 16 vCPUs (AMD EPYC, Intel Xeon).", "r²SCAN+rVV10 single point on a slab in our DFT code, with a search for lower electronic states, 2 runs (165 to 170 atoms): 395 to 654 s each on 16 vCPUs (AMD EPYC, Intel Xeon).", "optB88-vdW single point on a slab in our DFT code, with a search for lower electronic states, 2 runs (165 to 170 atoms): 149 to 175 s each on 16 vCPUs (AMD EPYC, Intel Xeon).", "RPBE single point on a slab in our DFT code, with a search for lower electronic states, 2 runs (165 to 170 atoms): 126 to 247 s each on 16 vCPUs (AMD EPYC, Intel Xeon).", "rev-vdW-DF2 force constants of an adsorbate by finite differences in our DFT code (170 atoms): 1,106 s on 16 vCPUs (Intel Xeon)."]}